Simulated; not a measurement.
{"formula": "C2H2ClN3", "space_group": "Pca2_1", "property": "band gap under pressure", "method": {"name": "r²SCAN+rVV10, from cells of slightly less and more volume with the shape and atoms relaxed, at 0 K", "program": "dft", "known_error": "In our tests of r²SCAN on nine mostly stiff crystals without moments, the gap's dE/d ln V was on average 1.0 eV from the measured one and its dE/dP 7 meV per GPa, though a soft crystal's error per GPa can be many times that."}, "notes": ["Its molecules, chains or layers are only weakly bound to one another, so the modulus, and any slope per GPa, is rough.", "The remaining notes are on the crystal's structure and ground state.", "In a crystal of molecules, the gap in r²SCAN+rVV10 was typically 35 to 45% narrower than by G₀W₀ in our tests."], "values": {"gap_slope_with_pressure_meV_per_GPa": -173, "gap_slope_with_log_volume_eV": 2.41, "least_direct_gap_slope_with_log_volume_eV": 1.01, "hydrostatic_bulk_modulus_GPa": 14.0}, "structure": {"cell": {"a": 10.637, "b": 3.585, "c": 9.777}, "sites": [["C", "4a", 0.1307, 0.2352, 0], ["C", "4a", 0.2113, 0.0101, 0.403], ["H", "4a", 0.1202, 0.8928, 0.379], ["H", "4a", 0.2093, 0.0784, 0.703], ["N", "4a", 0.0994, 0.2458, 0.8696], ["N", "4a", 0.2028, 0.0987, 0.8093], ["N", "4a", 0.2455, 0.0923, 0.0272], ["Cl", "4a", 0.0341, 0.395, 0.1257]], "relaxed_in": "r²SCAN+rVV10", "starting_structure": "a measured one from the Crystallography Open Database"}, "ground_state": {"method": "r²SCAN+rVV10", "program": "dft", "energy_above_hull_meV_per_atom": 265, "band_gap_eV": 4.97, "magnetic_order": "none"}, "notes_on_the_results": {"notes": ["With 2% less and more volume (steps of 0.02 in ln V), and the shape and atoms relaxed, the pressure changes by +0.30 and −0.26 GPa, which is a bulk modulus of 14.0 GPa. Each 1% of volume changes a by 0.33%, b by 0.58% and c by 0.09%.", "The r²SCAN+rVV10 gap changes by −50 meV when squeezed and by +47 meV when stretched, so dE/d ln V is 2.41 eV and dE/dP is −172.7 meV per GPa.", "The least direct gap changes by −20 meV when squeezed and by +20 meV when stretched, so its dE/d ln V is 1.01 eV and its dE/dP is −72.4 meV per GPa.", "The remaining notes are on the crystal's structure and ground state.", "Its volume ends 7% smaller than in the measured structure from which it began. The calculation leaves out thermal and zero-point expansion."]}, "run_times": {"this_property": ["r²SCAN+rVV10 relaxation in a fixed cell, 6 runs (32 atoms, 108 k-points): from 15 s (3 steps) to 67 s (8 steps) on 16 vCPUs, summing to 3.6 min.", "r²SCAN+rVV10 single point with band energies, 3 runs (32 atoms, 32 k-points): from 7 s (bands at 19 k-points) to 11 s (bands at 36 k-points) on 16 vCPUs (AMD EPYC), summing to 25 s.", "Together these used 64 vCPU-minutes."]}}